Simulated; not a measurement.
{"formula": "C8H10O4", "space_group": "P-1", "property": "Bader charges", "method": {"name": "r²SCAN+rVV10, with Bader's analysis of the density", "program": "our DFT code", "known_error": "In our tests on over 100 crystals, our DFT code's and VASP's mean charges of an element differed by 0.01 e in the median, and by about 0.3 e at most, in perchlorates, where our DFT code's match a calculation with all the electrons."}, "notes": ["Sites are numbered by element in the order of the structure's list, and are given only where an element's atoms differ by 0.05 e or more.", "A Bader charge is not an oxidation state: in a salt it's usually smaller, and in an alloy it also counts how the atoms share the space.", "Our own script averages the atoms' charges, and gives any maximum of the density on a bond between two like atoms of a non-metal or metalloid to those atoms.", "The remaining notes are on the crystal's structure and ground state.", "In a crystal of molecules, the gap in r²SCAN+rVV10 was typically 35 to 45% narrower than by G₀W₀ in our tests."], "structure": {"cell": {"a": 5.466, "b": 5.636, "c": 6.57, "alpha": 93.48, "beta": 105.11, "gamma": 95.67}, "sites": [["C", "2i", 0.0652, 0.1536, 0.2718], ["C", "2i", 0.1709, 0.9282, 0.3213], ["C", "2i", 0.3112, 0.6861, 0.8926], ["C", "2i", 0.4053, 0.9039, 0.4444], ["H", "2i", 0.0446, 0.7669, 0.2515], ["H", "2i", 0.2271, 0.5793, 0.9958], ["H", "2i", 0.3021, 0.5782, 0.7466], ["H", "2i", 0.4531, 0.7231, 0.4623], ["H", "2i", 0.5068, 0.7572, 0.9736], ["O", "2i", 0.1724, 0.3566, 0.3223], ["O", "2i", 0.1796, 0.8928, 0.8446]], "relaxed_in": "r²SCAN+rVV10", "starting_structure": "a measured one from the Crystallography Open Database"}, "values": {"mean_charges_e": {"C": 0.49, "H": 0.08, "O": -1.19}, "charges_of_unlike_sites_e": {"C1": 1.6, "C2": -0.04, "C3": 0.41, "C4": -0.01, "H1": 0.09, "H2": 0.06, "H3": 0.07, "H4": 0.12, "H5": 0.07, "O1": -1.23, "O2": -1.14}, "mean_basin_volumes_Å3": {"C": 8.9, "H": 6.0, "O": 15.5}}, "ground_state": {"method": "r²SCAN+rVV10", "program": "our DFT code", "energy_above_hull_meV_per_atom": 245, "magnetic_order": "none"}, "notes_on_the_results": {"notes": ["The remaining notes are on the crystal's structure and ground state.", "Its volume ends 9% smaller than in the measured structure from which it began. The calculation leaves out thermal and zero-point expansion."]}, "run_times": {"this_property": ["Our DFT code, r²SCAN+rVV10 single point with Bader charges (22 atoms, 200 k-points): 21 s on 16 vCPUs (Intel Xeon)."]}}